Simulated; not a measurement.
{"formula": "Eu2SbH", "space_group": "P4/nmm", "property": "relaxed structure and formation energy", "method": {"name": "r²SCAN", "program": "dft", "known_error": "On compounds other than oxides and halides in our tests, it missed measured formation enthalpies by 0.06 eV per atom and volumes by 1.6% on average. Its competing phases and elements may have used any of our builds. Put on one zero, their energies agreed within 0.13 meV per atom in nine of ten, but about one magnetic run in fifty ended in another state."}, "notes": ["A learned potential took the relaxation's first steps, and DFT finished it. No distortion of lower symmetry was looked for, except any that an order of spins or orbitals brings, so the crystal may be unstable against one.", "The hull is built from a list of measured and predicted phases of these elements, in the same method. Most of those were relaxed by a learned potential and then loosely by DFT, which in a few left the potential's cell as it was.", "The states at the Fermi level are averaged over about 0.1 eV.", "The formation energy leaves out zero-point energy, which matters with so much hydrogen.", "A label such as Eu1 counts that element's sites, in the structure's order.", "Our list of phases has no other structure of this formula, so none was compared.", "r²SCAN can make the volume of a compound of divalent Eu 5% too small.", "r²SCAN can choose the wrong magnetic order in a metal."], "caution": "Some of these results are doubtful; see the notes after them.", "values": {"formation_energy_eV_per_atom": -1.081, "energy_above_hull_meV_per_atom": 0, "cohesive_energy_eV_per_atom": 3.39, "band_gap_eV": 0.0, "states_at_fermi_level_per_eV_per_atom": 0.36, "unenhanced_sommerfeld_coefficient_mJ_per_K2_per_mol_of_atoms": 0.84, "density_g_per_cm3": 7.09, "volume_Å3_per_atom": 24.99, "magnetic_order": "ferromagnetic", "kind_of_order_is_decided_in_this_method": true, "net_moment_μB_per_formula_unit": 14.0, "formation_energy_with_spin_orbit_eV_per_atom": -1.084, "band_gap_with_spin_orbit_eV": 0.0, "states_at_fermi_level_with_spin_orbit_per_eV_per_atom": null, "dimensions_of_bonding": 3, "is_polar": false, "nearest_neighbours_Å": {"Eu–H": 2.39, "Sb–H": 3.25}, "neighbours": {"Eu1": "4 H at 2.48 Å, 4 Eu at 3.34 Å and 4 Sb at 3.43 Å", "Eu2": "1 H at 2.39 Å and 5 Sb (1 at 3.33 and 4 at 3.40 Å)", "Sb": "1 H at 3.25 Å and 9 Eu (1 at 3.33, 4 at 3.40 and 4 at 3.43 Å)", "H": "5 Eu (1 at 2.39 and 4 at 2.48 Å) and 1 Sb at 3.25 Å [HEu₅ square pyramid]"}, "lowest_mixture_of_other_formulas": [{"formula": "Eu5Sb3H", "space_group": "P6_3/mcm", "share_of_atoms": 0.75, "formation_energy_eV_per_atom": -1.17, "structure_is_by_analogy": true}, {"formula": "EuH2", "space_group": "Pnma", "share_of_atoms": 0.25, "formation_energy_eV_per_atom": -0.683, "structure_is_from": "the Materials Project"}], "energy_above_that_mixture_meV_per_atom": -33}, "structure": {"origin_choice": 2, "cell": {"a": 4.719, "c": 8.975}, "sites": [["Eu", "2a", 0.75, 0.25, 0], ["Eu", "2c", 0.25, 0.25, 0.3512], ["Sb", "2c", 0.25, 0.25, 0.7219], ["H", "2c", 0.25, 0.25, 0.0846]], "relaxed_in": "r²SCAN", "before_relaxation": {"source": "a guess, made by putting other elements into another crystal's structure, and relaxing or resizing it with learned potentials", "space_group": "P4/nmm", "origin_choice": 2, "cell": {"a": 4.717, "c": 8.963}, "sites": [["Eu", "2a", 0.75, 0.25, 0], ["Eu", "2c", 0.25, 0.25, 0.3511], ["Sb", "2c", 0.25, 0.25, 0.7224], ["H", "2c", 0.25, 0.25, 0.0829]]}}, "notes_on_the_results": {"notes": ["The values with spin–orbit coupling rest on a further run, with no atom moved and the spins started along c. All the others leave it out. The states vary steeply with energy near the Fermi level, so their average can be far from the density at that level itself.", "Through its 4 H, Eu1 shares edges with 4 Eu, and corners with 8 Eu (Eu–H–Eu 108 to 144°). Through its 1 H, Eu2 shares corners with 4 Eu (Eu–H–Eu 108°). That count leaves out Sb.", "The formation energy is relative to distorted bcc Eu (antiferromagnetic in r²SCAN), rhombohedral Sb and H₂ molecules.", "The relaxed crystal is itself among the listed phases, one built by analogy with a form of Ba₂SbH.", "It has no gap, as the valence and conduction bands overlap, by at least 0.26 eV. r²SCAN puts europium's filled 4f states too high, which often closes a gap, and then makes its magnetic order unreliable. In that functional the crystal's electrons nearly fill whole bands, so the real one may well be a semiconductor."]}, "run_times": {"relaxation_and_ground_state": ["The learned potential PET-OMat, first guess at the structure, which DFT may not use (8 atoms): 9 s on 4 vCPUs (AMD EPYC).", "r²SCAN single point, 8 runs (8 atoms, spin-polarised): from 15 s (75 k-points) to 48 s (512 k-points) on 4 vCPUs (Intel Xeon), summing to 3.8 min.", "r²SCAN single point, 10 runs (spin-polarised): from 13 s (16 atoms, 144 k-points, light settings) to 39 s (32 atoms, 72 k-points, light settings) on 16 vCPUs (Intel Xeon), summing to 3.2 min.", "r²SCAN relaxation (8 atoms, 192 k-points, spin-polarised, 5 steps): 10 s on 16 vCPUs (Intel Xeon).", "r²SCAN single point with band energies, 3 runs (8 atoms, 512 k-points, spin-polarised): from 17 s (bands at 6 k-points) to 32 s (bands at 121 k-points) on 16 vCPUs (Intel Xeon), summing to 69 s.", "r²SCAN single point with band energies (8 atoms, 512 k-points, bands at 4 k-points, spin-polarised): 41 s on 4 vCPUs (Intel Xeon).", "r²SCAN single point with density of states (8 atoms, 108 k-points, 864-point k-mesh for the density of states, spin-polarised): 12 s on 16 vCPUs (Intel Xeon).", "r²SCAN+SOC single point with density of states (8 atoms, 108 k-points, 864-point k-mesh for the density of states): 50 s on 16 vCPUs (Intel Xeon).", "Together these used 1.8 vCPU-hours."]}}